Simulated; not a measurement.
{"material": "Cmce FeSi₂(010) on Cmcm BaCu₄S₃(010)", "family": "junctions of semiconductors and insulators", "design": {"substrate": "BaCu4S3", "film": "FeSi2", "fit": 1}, "method": "One abrupt interface between two stoichiometric slabs in vacuum, at 0 K, with the film strained to the substrate. Indices are on the axes of each space group's standard setting. Each crystal was relaxed beforehand in r²SCAN+rVV10 in VASP. The learned potential PET-MAD ranked its faces and endings, and with D3 chose the arrangement, and but for magnetic metals and some other magnets set the film's thinning and inner displacements and each slab's far face, which DFT holds as they are. r²SCAN+rVV10 in our DFT code (PAW, 480 eV, dipole correction) relaxed up to 6 Å on each side of the interface, and the same atoms of each slab alone, for up to three pairs of endings. The values are those of the pair with the highest work of separation less the cost of its two cuts, which is the potential's less what the bare slabs gain in DFT. Band edges are those of the unstrained bulk crystals in HSE06, plus any spin–orbit shift from r²SCAN in VASP, lined up by the atoms' potentials in each slab's middle, and followed to the interface along any field there.", "check_against_measurements": {"summary": "The valence offsets were compared with published measurements on 103 pairs, whatever face was measured, and the conduction offsets on 40, many of them derived from measured gaps. They were 0.91 and 0.93 eV off (root mean square). Half of the valence offsets were within 0.38 eV, but 19 missed by over 1 eV, and the worst by 3.9 eV. Sorted afterwards, those with a face that is said to be made neutral by a partly filled plane, or with a warning of a field, did no better than predicting no change, and those with a gap of over 6 eV were about 1.2 eV off. The work and the dipole are unchecked. About a fifth of the library was added after this comparison: most of its magnets, ordered alloys and semimetals, every crystal of over 24 atoms, and those with Pr, Nd or a noble gas.", "properties": {"valence offset": {"bar": "missed, with a mean error in a change of 0.92 eV, against a bar of 0.35 and 1.76 for predicting no change", "least_change_taken_as_resolved": "0.95 eV"}, "conduction offset": {"bar": "missed, with a mean error in a change of 0.70 eV, against a bar of 0.35 and 1.42 for predicting no change", "least_change_taken_as_resolved": "0.95 eV"}}}, "known_limit": "Our DFT code often warns that a k-mesh, which is shifted off Γ, lacks the crystal's symmetry. For 107 bulk crystals with that warning, the HSE06 gaps were within 0.1 eV of VASP's. Its effect on the slabs is untested.", "warnings": ["Nothing tests how far the two crystals would react in time, or whether this interface could be grown. Other faces, endings or oxygen contents can give very different values."], "caution": "Some of these results are doubtful; see the notes after them.", "substrate": {"formula": "BaCu4S3", "space_group": "Cmcm", "lattice_lengths_A": [3.927, 14.27, 10.082], "face": "(010)", "cells_in_the_ending": 1, "outer_planes_before_relaxing": "Ba, S₂ at 1.5 Å, Cu₂ at 2.3 Å, S at 2.8 Å (the cut goes through a plane of Ba₂, and leaves it partly filled, with Ba)", "on_the_relaxed_bare_face": "each element's outermost atom lies at a depth of 0.0 Å for Ba, 0.5 Å for S and 1.2 Å for Cu", "hse06_gap_eV": 0.87, "r2scan_rvv10_gap_without_spin_orbit_coupling_eV": 0.17, "spin_orbit_coupling_included": true, "bare_ionisation_energy_eV": 3.29, "bare_electron_affinity_eV": 2.42}, "film": {"formula": "FeSi2", "space_group": "Cmce", "lattice_lengths_A": [9.8, 7.695, 7.743], "face": "(010)", "cells_in_the_ending": 1, "outer_planes_before_relaxing": "FeSi₂, FeSi₂ at 0.7 Å, Si₄ at 2.0 Å, Fe₄ at 2.4 Å (the cut goes through a plane of Fe₂Si₄, and leaves it partly filled, with FeSi₂)", "on_the_relaxed_bare_face": "each element's outermost atom lies at a depth of 0.0 Å for Fe and 0.2 Å for Si", "note": "The lattice lengths are the unstrained crystal's, and the bare levels the strained film's.", "hse06_gap_eV": 1.62, "r2scan_rvv10_gap_without_spin_orbit_coupling_eV": 0.97, "spin_orbit_coupling_included": false, "bare_ionisation_energy_eV": 5.33, "bare_electron_affinity_eV": 3.7}, "fit": "1 cell of FeSi₂(010) on 2 of BaCu₄S₃(010), with [001] along [100], in 79.2 Å² and 272 atoms; the film is strained by +2.9% and +1.4% in the plane and −0.8% along its normal", "values": {"valence_offset_eV": 0.0, "conduction_offset_eV": 0.76, "work_of_separation_J_per_m2": 1.46, "shortest_distance_across_A": 2.35, "interface_dipole_eV": 2.04, "alignment": "between types I and II, as the two valence edges are nearly level"}, "standard_errors": {}, "definitions": {"valence_offset_eV": "The film's valence edge less the substrate's.", "conduction_offset_eV": "The film's conduction edge less the substrate's.", "work_of_separation_J_per_m2": "The energy to part the interface into two relaxed slabs, with the film still strained.", "shortest_distance_across_A": "The shortest distance between an atom of the substrate and one of the film.", "interface_dipole_eV": "How far joining raises the film's levels against the substrate's, from where a common vacuum level puts them."}, "search": ["the learned potential PET-MAD, with D3's dispersion, relaxed 32 placings of 2 pairs of endings, and has a work of separation of 1.57 J/m² for this one", "BaCu₄S₃ ends, before relaxing and in one cell of its face, in Ba, S₂ at 1.5 Å, Cu₂ at 2.3 Å, S at 2.8 Å (the cut goes through a plane of Ba₂, and leaves it partly filled, with Ba)", "FeSi₂ ends, before relaxing and in one cell of its face, in FeSi₂, FeSi₂ at 0.7 Å, Si₄ at 2.0 Å, Fe₄ at 2.4 Å (the cut goes through a plane of Fe₂Si₄, and leaves it partly filled, with FeSi₂)"], "other_endings": ["in the same DFT with FeSi₂ ending in Si₂, Fe₂ at 0.3 Å, Si₂ at 0.7 Å, Fe₂Si₄ at 2.0 Å (the cut goes through a plane of Si₄, and leaves it partly filled, with Si₂), which ranks 0.17 J/m² behind: valence offset +0.12 eV, conduction offset +0.88 eV, dipole +2.15 eV and work of separation 1.29 J/m², with a bare ionisation energy of 5.31 eV for FeSi₂ and Si–Cu nearest across (its joined cell's furthest atom, of Cu, moved 1.37 Å; less sure, for a field in a slab, states deep in a bare slab's gap and a rearranged joined cell)"], "bonding": "shortest distance across 2.35 Å (Si–S, the film's atom first); contacts within 1.17 times their covalent radii and 0.7 Å of both atoms' shortest: Si–S 1.3 per nm² at 2.35 Å, Si–Cu 7.6 per nm² at 2.40–2.53 Å, Fe–S 1.3 per nm² at 2.41 Å, Fe–Cu 5.1 per nm² at 2.45–2.61 Å, Si–Ba 6.3 per nm² at 3.29–3.77 Å, Fe–Ba 5.1 per nm² at 3.56–4.03 Å", "structure": {"cell_A": [[7.854, 0.0, 0.0], [0.0, 10.082, 0.0], [0.0, 0.0, 64.8]], "symbols": "Ba S S Cu Cu S Cu Cu Cu Cu S Cu Cu S S Ba Ba S S Cu Cu S Cu Cu Cu Cu S Cu Cu S S Ba Ba S S Cu Cu S Cu Cu Cu Cu S Cu Cu S S Ba Ba S S Cu Cu S Cu Cu Cu Cu S Cu Cu S S Ba Ba S S Cu Cu S Cu Cu Cu Cu S Cu Cu S S Ba Ba S S Cu Cu S Cu Cu Cu Cu S Cu Cu S S Ba Ba S S Cu Cu S Cu Cu Cu Cu S Cu Cu S S Ba Ba S S Cu Cu S Cu Cu Cu Cu S Cu Cu S S Ba Fe Si Si Si Si Fe Si Si Si Si Fe Fe Fe Fe Si Si Si Si Fe Fe Si Si Si Si Si Si Si Si Fe Fe Si Si Si Si Fe Fe Fe Fe Si Si Si Si Fe Fe Si Si Si Si Si Si Si Si Fe Fe Si Si Si Si Fe Fe Fe Fe Si Si Si Si Fe Fe Si Si Si Si Si Si Si Si Fe Fe Si Si Si Si Fe Fe Fe Fe Si Si Si Si Fe Fe Si Si Si Si Si Si Si Si Fe Fe Si Si Si Si Fe Fe Fe Fe Si Si Si Si Fe Fe Si Si Si Si Si Si Si Si Fe Fe Si Si Si Si Fe Fe Fe Fe Si Si Si Si Fe Si Si Si Si Fe", "substrate_atoms": 128, "positions_from_the_learned_potential_A": [[1.96, 7.56, 6.87], [7.85, 9.79, 7.36], [7.85, 5.33, 7.36], [1.96, 0.53, 8.11], [1.96, 4.51, 8.1], [1.96, 2.52, 9.14], [3.93, 6.29, 9.44], [3.93, 8.84, 9.44], [7.85, 3.77, 9.63], [7.85, 1.28, 9.63], [1.96, 7.56, 10.21], [1.96, 9.84, 10.85], [1.96, 5.28, 10.85], [0.0, 0.51, 11.73], [0.0, 4.53, 11.73], [0.0, 7.56, 13.11], [1.96, 2.52, 13.2], [1.96, 9.57, 14.57], [1.96, 5.55, 14.57], [0.0, 0.22, 15.39], [0.0, 4.82, 15.39], [0.0, 2.52, 15.89], [1.96, 6.32, 16.7], [1.96, 8.8, 16.7], [1.96, 3.76, 16.74], [1.96, 1.28, 16.74], [0.0, 7.56, 17.55], [3.93, 9.86, 18.05], [3.93, 5.26, 18.05], [1.96, 0.51, 18.87], [1.96, 4.53, 18.87], [1.96, 7.56, 20.24], [3.93, 2.52, 20.34], [0.0, 9.57, 21.71], [0.0, 5.55, 21.71], [1.96, 0.22, 22.53], [1.96, 4.82, 22.53], [1.96, 2.52, 23.03], [3.93, 6.32, 23.83], [3.93, 8.8, 23.83], [0.0, 3.76, 23.88], [0.0, 1.28, 23.88], [1.96, 7.56, 24.68], [1.96, 9.86, 25.18], [1.96, 5.26, 25.18], [3.93, 0.51, 26.0], [3.93, 4.53, 26.0], [0.0, 7.56, 27.38], [1.96, 2.52, 27.47], [1.96, 9.57, 28.84], [1.96, 5.55, 28.84], [0.01, 0.29, 29.46], [0.02, 4.66, 29.42], [0.2, 2.48, 30.11], [1.55, 6.06, 31.06], [2.13, 8.54, 30.82], [2.08, 3.55, 31.03], [1.74, 1.03, 31.14], [3.84, 7.75, 32.08], [4.55, 9.67, 33.01], [4.5, 5.8, 33.01], [2.37, 0.51, 33.18], [2.35, 4.87, 32.9], [4.48, 2.7, 34.15], [5.89, 7.56, 6.87], [3.92, 9.79, 7.36], [3.92, 5.33, 7.36], [5.89, 0.53, 8.11], [5.89, 4.51, 8.1], [5.89, 2.52, 9.14], [7.85, 6.29, 9.44], [0.01, 8.84, 9.44], [3.92, 3.77, 9.63], [3.92, 1.28, 9.63], [5.89, 7.56, 10.21], [5.89, 9.84, 10.85], [5.89, 5.28, 10.85], [3.93, 0.51, 11.73], [3.93, 4.53, 11.73], [3.93, 7.56, 13.11], [5.89, 2.52, 13.2], [5.89, 9.57, 14.57], [5.89, 5.55, 14.57], [3.93, 0.22, 15.39], [3.93, 4.82, 15.39], [3.93, 2.52, 15.89], [5.89, 6.32, 16.7], [5.89, 8.8, 16.7], [5.89, 3.76, 16.74], [5.89, 1.28, 16.74], [3.93, 7.56, 17.55], [7.85, 9.86, 18.05], [7.85, 5.26, 18.05], [5.89, 0.51, 18.87], [5.89, 4.53, 18.87], [5.89, 7.56, 20.24], [7.85, 2.52, 20.34], [3.93, 9.57, 21.71], [3.93, 5.55, 21.71], [5.89, 0.22, 22.53], [5.89, 4.82, 22.53], [5.89, 2.52, 23.03], [7.85, 6.32, 23.83], [7.85, 8.8, 23.83], [3.93, 3.76, 23.88], [3.93, 1.28, 23.88], [5.89, 7.56, 24.68], [5.89, 9.86, 25.18], [5.89, 5.26, 25.18], [7.85, 0.51, 26.0], [7.85, 4.53, 26.0], [3.93, 7.56, 27.38], [5.89, 2.52, 27.47], [5.89, 9.57, 28.84], [5.89, 5.55, 28.84], [3.84, 0.28, 29.61], [3.92, 4.75, 29.53], [3.99, 2.51, 30.2], [6.38, 6.06, 30.96], [5.59, 8.47, 30.84], [6.0, 3.44, 30.75], [5.83, 0.93, 30.79], [0.01, 7.77, 31.43], [7.28, 8.94, 33.33], [7.33, 6.43, 33.33], [6.41, 0.84, 32.88], [6.32, 4.53, 32.68], [0.56, 2.77, 34.19], [6.64, 2.66, 57.93], [0.8, 1.49, 57.79], [0.8, 3.84, 57.79], [4.68, 3.9, 57.49], [4.67, 1.43, 57.49], [2.71, 2.67, 57.16], [7.23, 9.14, 55.96], [6.87, 3.94, 56.11], [7.23, 6.28, 55.95], [6.87, 1.4, 56.11], [5.11, 5.44, 55.75], [5.12, 9.98, 55.75], [1.17, 4.88, 55.78], [1.17, 0.46, 55.78], [2.95, 6.47, 55.6], [3.3, 1.38, 55.43], [2.96, 8.95, 55.6], [3.3, 3.96, 55.43], [6.59, 7.71, 54.32], [7.51, 2.67, 54.27], [0.87, 6.44, 54.06], [5.44, 1.4, 54.06], [0.87, 8.98, 54.07], [5.44, 3.94, 54.06], [1.51, 3.95, 53.72], [4.69, 8.98, 53.75], [1.51, 1.39, 53.72], [4.69, 6.43, 53.75], [3.58, 2.67, 53.46], [2.69, 7.71, 53.48], [7.2, 3.95, 52.32], [6.89, 8.99, 52.33], [7.2, 1.38, 52.32], [6.89, 6.43, 52.33], [5.08, 0.45, 52.01], [5.09, 4.88, 52.0], [1.16, 9.92, 52.0], [1.16, 5.49, 52.01], [2.95, 1.38, 51.68], [3.29, 6.43, 51.68], [2.96, 3.95, 51.68], [3.28, 8.99, 51.68], [6.57, 2.67, 50.51], [7.53, 7.71, 50.51], [0.79, 1.38, 50.27], [5.46, 6.43, 50.27], [0.79, 3.95, 50.27], [5.45, 8.99, 50.27], [1.53, 8.99, 49.92], [4.72, 3.96, 49.92], [1.53, 6.43, 49.92], [4.71, 1.38, 49.92], [3.6, 7.71, 49.69], [2.64, 2.67, 49.69], [7.21, 8.99, 48.52], [6.88, 3.95, 48.52], [7.21, 6.43, 48.52], [6.88, 1.38, 48.52], [5.08, 5.49, 48.19], [5.09, 9.93, 48.19], [1.16, 4.88, 48.19], [1.16, 0.45, 48.19], [2.95, 6.42, 47.86], [3.29, 1.39, 47.86], [2.96, 9.0, 47.86], [3.28, 3.95, 47.86], [6.57, 7.71, 46.69], [7.53, 2.67, 46.69], [0.79, 6.42, 46.46], [5.46, 1.39, 46.46], [0.79, 9.0, 46.46], [5.45, 3.95, 46.46], [1.53, 3.95, 46.11], [4.72, 9.0, 46.11], [1.53, 1.38, 46.1], [4.71, 6.42, 46.11], [3.6, 2.67, 45.87], [2.64, 7.71, 45.87], [7.21, 3.95, 44.7], [6.88, 8.99, 44.7], [7.21, 1.39, 44.7], [6.88, 6.43, 44.7], [5.08, 0.45, 44.38], [5.09, 4.88, 44.37], [1.16, 9.92, 44.37], [1.16, 5.49, 44.38], [2.95, 1.38, 44.05], [3.29, 6.43, 44.05], [2.96, 3.95, 44.05], [3.28, 8.99, 44.05], [6.57, 2.67, 42.88], [7.53, 7.71, 42.88], [0.79, 1.38, 42.64], [5.46, 6.43, 42.64], [0.79, 3.95, 42.64], [5.45, 8.99, 42.64], [1.53, 8.99, 42.29], [4.72, 3.96, 42.29], [1.53, 6.43, 42.29], [4.71, 1.38, 42.29], [3.6, 7.71, 42.06], [2.64, 2.67, 42.06], [7.21, 8.99, 40.89], [6.88, 3.95, 40.89], [7.21, 6.43, 40.89], [6.88, 1.38, 40.89], [5.08, 5.49, 40.56], [5.09, 9.93, 40.56], [1.16, 4.88, 40.56], [1.16, 0.45, 40.56], [2.97, 6.43, 40.24], [3.28, 1.39, 40.24], [2.97, 8.99, 40.24], [3.28, 3.95, 40.24], [6.58, 7.71, 39.11], [7.49, 2.67, 39.08], [0.81, 6.43, 38.85], [5.48, 1.39, 38.83], [0.81, 8.99, 38.85], [5.48, 3.95, 38.83], [1.45, 3.96, 38.51], [4.72, 8.98, 38.5], [1.45, 1.38, 38.51], [4.72, 6.44, 38.5], [3.6, 2.67, 38.28], [2.65, 7.71, 38.26], [7.19, 3.95, 37.02], [6.9, 8.98, 37.14], [7.2, 1.39, 37.0], [6.89, 6.44, 37.14], [5.06, 0.38, 36.82], [5.06, 4.96, 36.82], [1.15, 9.9, 36.79], [1.15, 5.52, 36.78], [2.93, 1.23, 36.63], [3.32, 6.46, 36.39], [2.93, 4.1, 36.62], [3.31, 8.95, 36.4], [7.56, 7.7, 35.39], [5.53, 6.45, 35.09], [5.53, 8.96, 35.1], [1.58, 8.99, 34.66], [1.59, 6.49, 34.67], [3.64, 7.72, 34.47]], "relaxed_positions_A": [[1.96, 7.56, 6.87], [7.85, 9.79, 7.36], [7.85, 5.33, 7.36], [1.96, 0.53, 8.11], [1.96, 4.51, 8.1], [1.96, 2.52, 9.14], [3.93, 6.29, 9.44], [3.93, 8.84, 9.44], [7.85, 3.77, 9.63], [7.85, 1.28, 9.63], [1.96, 7.56, 10.21], [1.96, 9.84, 10.85], [1.96, 5.28, 10.85], [0.0, 0.51, 11.73], [0.0, 4.53, 11.73], [0.0, 7.56, 13.11], [1.96, 2.52, 13.2], [1.96, 9.57, 14.57], [1.96, 5.55, 14.57], [0.0, 0.22, 15.39], [0.0, 4.82, 15.39], [0.0, 2.52, 15.89], [1.96, 6.32, 16.7], [1.96, 8.8, 16.7], [1.96, 3.76, 16.74], [1.96, 1.28, 16.74], [0.0, 7.56, 17.55], [3.93, 9.86, 18.05], [3.93, 5.26, 18.05], [1.96, 0.51, 18.87], [1.96, 4.53, 18.87], [1.96, 7.56, 20.24], [3.93, 2.52, 20.34], [0.0, 9.57, 21.71], [0.0, 5.55, 21.71], [1.96, 0.22, 22.53], [1.96, 4.82, 22.53], [1.96, 2.52, 23.03], [3.93, 6.32, 23.83], [3.93, 8.8, 23.83], [0.0, 3.76, 23.88], [0.0, 1.28, 23.88], [1.96, 7.56, 24.68], [1.96, 9.86, 25.18], [1.96, 5.26, 25.18], [3.93, 0.51, 26.0], [3.93, 4.53, 26.0], [0.0, 7.56, 27.38], [1.96, 2.52, 27.47], [1.96, 9.57, 28.84], [1.96, 5.55, 28.84], [0.01, 0.31, 29.44], [0.02, 4.68, 29.46], [0.22, 2.49, 30.13], [1.62, 6.04, 31.07], [2.1, 8.54, 30.87], [2.11, 3.54, 31.03], [1.79, 1.0, 31.13], [3.84, 7.75, 32.08], [4.6, 9.67, 33.02], [4.51, 5.82, 33.03], [2.39, 0.5, 33.19], [2.37, 4.84, 32.89], [4.44, 2.69, 34.19], [5.89, 7.56, 6.87], [3.92, 9.79, 7.36], [3.92, 5.33, 7.36], [5.89, 0.53, 8.11], [5.89, 4.51, 8.1], [5.89, 2.52, 9.14], [7.85, 6.29, 9.44], [0.01, 8.84, 9.44], [3.92, 3.77, 9.63], [3.92, 1.28, 9.63], [5.89, 7.56, 10.21], [5.89, 9.84, 10.85], [5.89, 5.28, 10.85], [3.93, 0.51, 11.73], [3.93, 4.53, 11.73], [3.93, 7.56, 13.11], [5.89, 2.52, 13.2], [5.89, 9.57, 14.57], [5.89, 5.55, 14.57], [3.93, 0.22, 15.39], [3.93, 4.82, 15.39], [3.93, 2.52, 15.89], [5.89, 6.32, 16.7], [5.89, 8.8, 16.7], [5.89, 3.76, 16.74], [5.89, 1.28, 16.74], [3.93, 7.56, 17.55], [7.85, 9.86, 18.05], [7.85, 5.26, 18.05], [5.89, 0.51, 18.87], [5.89, 4.53, 18.87], [5.89, 7.56, 20.24], [7.85, 2.52, 20.34], [3.93, 9.57, 21.71], [3.93, 5.55, 21.71], [5.89, 0.22, 22.53], [5.89, 4.82, 22.53], [5.89, 2.52, 23.03], [7.85, 6.32, 23.83], [7.85, 8.8, 23.83], [3.93, 3.76, 23.88], [3.93, 1.28, 23.88], [5.89, 7.56, 24.68], [5.89, 9.86, 25.18], [5.89, 5.26, 25.18], [7.85, 0.51, 26.0], [7.85, 4.53, 26.0], [3.93, 7.56, 27.38], [5.89, 2.52, 27.47], [5.89, 9.57, 28.84], [5.89, 5.55, 28.84], [3.85, 0.25, 29.6], [3.92, 4.75, 29.53], [4.01, 2.51, 30.16], [6.32, 6.08, 30.98], [5.6, 8.52, 30.88], [6.02, 3.45, 30.76], [5.84, 0.97, 30.75], [-0.0, 7.75, 31.46], [7.25, 8.97, 33.34], [7.33, 6.4, 33.37], [6.41, 0.88, 32.84], [6.29, 4.51, 32.69], [0.53, 2.77, 34.16], [6.62, 2.68, 57.99], [0.78, 1.5, 57.84], [0.78, 3.85, 57.84], [4.66, 3.92, 57.54], [4.66, 1.44, 57.54], [2.69, 2.68, 57.21], [7.22, 9.15, 56.01], [6.85, 3.95, 56.17], [7.22, 6.3, 56.0], [6.85, 1.41, 56.17], [5.1, 5.45, 55.8], [5.1, 9.99, 55.8], [1.16, 4.89, 55.83], [1.16, 0.48, 55.83], [2.94, 6.48, 55.65], [3.29, 1.39, 55.48], [2.94, 8.97, 55.65], [3.29, 3.97, 55.49], [6.57, 7.73, 54.37], [7.5, 2.68, 54.32], [0.85, 6.45, 54.12], [5.43, 1.41, 54.11], [0.85, 9.0, 54.12], [5.42, 3.96, 54.11], [1.5, 3.96, 53.77], [4.67, 9.0, 53.8], [1.5, 1.4, 53.77], [4.67, 6.45, 53.8], [3.57, 2.68, 53.51], [2.67, 7.72, 53.53], [7.19, 3.97, 52.37], [6.88, 9.01, 52.38], [7.19, 1.4, 52.37], [6.87, 6.44, 52.38], [5.07, 0.47, 52.06], [5.07, 4.9, 52.06], [1.14, 9.94, 52.06], [1.14, 5.51, 52.06], [2.94, 1.4, 51.73], [3.27, 6.44, 51.73], [2.94, 3.97, 51.73], [3.27, 9.01, 51.73], [6.55, 2.68, 50.56], [7.52, 7.72, 50.56], [0.77, 1.4, 50.33], [5.44, 6.44, 50.33], [0.77, 3.97, 50.33], [5.44, 9.01, 50.33], [1.51, 9.01, 49.98], [4.7, 3.97, 49.98], [1.51, 6.44, 49.97], [4.7, 1.4, 49.97], [3.59, 7.72, 49.74], [2.62, 2.68, 49.74], [7.2, 9.01, 48.57], [6.87, 3.97, 48.57], [7.2, 6.44, 48.57], [6.87, 1.4, 48.57], [5.07, 5.51, 48.24], [5.07, 9.94, 48.24], [1.14, 4.9, 48.24], [1.14, 0.47, 48.24], [2.94, 6.44, 47.92], [3.27, 1.4, 47.91], [2.94, 9.01, 47.92], [3.27, 3.97, 47.92], [6.55, 7.73, 46.74], [7.52, 2.68, 46.74], [0.77, 6.44, 46.51], [5.44, 1.4, 46.51], [0.77, 9.01, 46.51], [5.44, 3.97, 46.51], [1.51, 3.97, 46.16], [4.7, 9.01, 46.16], [1.51, 1.4, 46.16], [4.7, 6.44, 46.16], [3.59, 2.68, 45.92], [2.62, 7.72, 45.93], [7.2, 3.97, 44.75], [6.87, 9.01, 44.75], [7.2, 1.4, 44.75], [6.87, 6.44, 44.76], [5.07, 0.47, 44.43], [5.07, 4.9, 44.43], [1.14, 9.94, 44.43], [1.14, 5.51, 44.43], [2.94, 1.4, 44.1], [3.27, 6.44, 44.1], [2.94, 3.97, 44.1], [3.27, 9.01, 44.1], [6.55, 2.68, 42.93], [7.52, 7.72, 42.93], [0.77, 1.4, 42.7], [5.44, 6.44, 42.7], [0.77, 3.97, 42.7], [5.44, 9.01, 42.7], [1.51, 9.01, 42.35], [4.7, 3.97, 42.35], [1.51, 6.44, 42.34], [4.7, 1.4, 42.34], [3.59, 7.72, 42.11], [2.62, 2.68, 42.11], [7.2, 9.01, 40.94], [6.87, 3.97, 40.94], [7.2, 6.44, 40.94], [6.87, 1.4, 40.94], [5.07, 5.51, 40.61], [5.07, 9.94, 40.61], [1.14, 4.9, 40.61], [1.14, 0.47, 40.61], [2.94, 6.44, 40.28], [3.27, 1.4, 40.28], [2.94, 9.0, 40.28], [3.28, 3.96, 40.28], [6.55, 7.72, 39.17], [7.49, 2.69, 39.13], [0.78, 6.45, 38.89], [5.48, 1.41, 38.86], [0.77, 8.99, 38.9], [5.47, 3.97, 38.86], [1.44, 3.97, 38.53], [4.69, 8.98, 38.54], [1.44, 1.39, 38.53], [4.69, 6.47, 38.54], [3.61, 2.69, 38.25], [2.62, 7.72, 38.29], [7.17, 3.99, 37.06], [6.87, 8.99, 37.18], [7.17, 1.38, 37.05], [6.87, 6.46, 37.18], [5.05, 0.39, 36.86], [5.05, 4.99, 36.85], [1.15, 9.89, 36.83], [1.15, 5.56, 36.81], [2.92, 1.18, 36.7], [3.31, 6.5, 36.41], [2.93, 4.19, 36.7], [3.3, 8.96, 36.43], [7.54, 7.72, 35.43], [5.53, 6.49, 35.1], [5.54, 8.97, 35.11], [1.53, 9.0, 34.71], [1.57, 6.54, 34.7], [3.6, 7.75, 34.48]], "largest_force_eV_per_A": 0.057}, "notes_on_the_results": {"warnings": ["The slab of BaCu₄S₃ carries a field, by which its levels are put 0.22 eV higher at the interface than in its middle. The values are less sure for that.", "BaCu₄S₃'s bare levels, and so the dipole, are those of its partly filled plane, and may be far from a real surface's. So may the line-up, where the crystals hardly bond.", "Alone, the slab of FeSi₂ has states deep in its gap, as a face that isn't fully reconstructed does. Its bare levels, the dipole and the work may therefore be far from a real surface's, and so may the line-up where the crystals hardly bond.", "The joined cell has next to no gap in r²SCAN, so the offsets depend on how the states there are filled.", "The joined cell has rearranged, moving an atom of Cu in BaCu₄S₃ by 1.6 Å, and another search could end elsewhere.", "The calculated cell of BaCu₄S₃ differs in shape from its measured one by over 5%, so the fit and the strains may not be the real crystal's."]}, "run_times": ["structure search with the learned potential PET-MAD and D3 (272 atoms): 936 s on 16 vCPUs (AMD EPYC).", "r²SCAN+rVV10 potentials and edges of a bulk crystal in our DFT code, 2 runs (16 to 24 atoms): 7 to 9 s each on 16 vCPUs (AMD EPYC).", "HSE06 band edges of a bulk crystal in our DFT code, 2 runs (16 to 24 atoms): 11 to 19 s each on 16 vCPUs (AMD EPYC).", "r²SCAN+rVV10 relaxation of a slab in our DFT code, 5 runs (128 to 272 atoms): 193 to 2,255 s each on 16 vCPUs (AMD EPYC, Intel Xeon).", "r²SCAN+rVV10 single point of a slab in our DFT code, 5 runs (128 to 272 atoms): 89 to 913 s each on 16 vCPUs (AMD EPYC, Intel Xeon)."]}